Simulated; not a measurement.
{"formula": "Sr2ScPt3Ge4", "space_group": "P-4m2", "property": "orbital make-up of the electronic states", "method": {"name": "r²SCAN, with Löwdin's projections of the states", "program": "our DFT code", "known_error": "In our tests on 61 crystals, our DFT code and VASP agreed within 0.05 eV on a centre and 1 point on a share nine times in ten, but another choice of orbitals often changes a share by 10 to 60% of itself, and typically moves a centre by 0.1 eV, or by 0.3 for an early metal's d and 0.7 for a metal's p."}, "notes": ["Our DFT code projects the states on free atoms' orbitals, made orthogonal by Löwdin's method, and our own script averages over energy, so counts and shares are approximate.", "A shell's centre is the mean energy of the middle 80% of its filled states, over all its element's atoms, and its marks are the means around their 10% and 90% points. Its count includes its share of the bonds, so a formally empty shell has one too.", "Energies are from the Fermi level, and states are counted down to −12 eV, or −17 for Sc 3d, Ge 4s and Ge 4p. A shell may have gaps between its marks, so its centre is a mean and needn't be a level. Weight in a distant band can pull a mark far out, and the centre too.", "Densities of states are of both spins, and are converged to about 5%, except beside narrow peaks and in dips. Those at the Fermi level are averaged over about 0.1 eV, so beside a steep edge they take in its tail.", "The rest of the states lies in shells that aren't named, such as most elements' outer s, or in no orbital, as between the atoms. Most metals' empty p shells aren't projected on, so their neighbours' counts and shares take in part of that weight.", "The empty d shell of Sr is projected on for the shares, and not for the counts.", "The d shells of Sr and Sc are wide enough to take in part of the neighbours' states, so their weight in the filled states and at the Fermi level can be too high.", "These states are calculated without spin–orbit coupling, which would split Pt 5d."], "structure": {"cell": {"a": 4.356, "c": 10.825}, "sites": [["Sr", "2g", 0, 0.5, 0.2589], ["Sc", "1a", 0, 0, 0], ["Pt", "1b", 0.5, 0.5, 0], ["Pt", "2g", 0, 0.5, 0.6162], ["Ge", "1c", 0.5, 0.5, 0.5], ["Ge", "1d", 0, 0, 0.5], ["Ge", "2g", 0, 0.5, 0.8527]], "relaxed_in": "r²SCAN", "starting_structure": "a calculated one from the Alexandria database"}, "values": {"filled_shells": {"Sc 3d": {"electrons_per_atom": 1.8, "centre_eV": -1.68, "lower_mark_eV": -5.9, "upper_mark_eV": -0.2}, "Pt 5d": {"electrons_per_atom": 9.0, "centre_eV": -3.58, "lower_mark_eV": -5.4, "upper_mark_eV": -1.7}, "Ge 4s": {"electrons_per_atom": 1.5, "centre_eV": -8.6, "lower_mark_eV": -10.8, "upper_mark_eV": -2.7}, "Ge 4p": {"electrons_per_atom": 3.1, "centre_eV": -2.91, "lower_mark_eV": -6.0, "upper_mark_eV": -0.5}}, "states_at_the_fermi_level_per_eV_per_atom": 0.46, "mean_states_per_eV_per_atom_in_ranges_from_the_fermi_level": {"−1.5 to 0 eV": 0.61, "−0.3 to 0 eV": 0.55, "0 to 0.3 eV": 0.43, "0 to 1.5 eV": 0.33}, "shares_at_the_fermi_level_percent": {"Ge 4p": 39, "Pt 5d": 22, "Sc 3d": 15, "Sr 4d": 12, "Ge 4s": 5, "the rest": 7}, "states_at_the_fermi_level_per_eV_per_atom_of_its_element": {"Sr 4d": 0.27, "Sc 3d": 0.68, "Pt 5d": 0.33, "Ge 4s": 0.052, "Ge 4p": 0.45}}, "ground_state": {"method": "r²SCAN", "program": "our DFT code", "energy_above_hull_meV_per_atom": 100, "magnetic_order": "none"}, "notes_on_the_results": {"notes": ["Within 1.5 eV of the Fermi level the density of states, per eV and atom and averaged over about 0.1 eV, is highest (0.77) at −0.90 eV. Within 1.5 eV of the Fermi level it is lowest (0.18) at +1.20 eV."]}, "run_times": {"this_property": ["Our DFT code, r²SCAN single point with density of states, 2 runs (10 atoms, 256 k-points, 1,350-point k-mesh for the density of states): 39 to 42 s each on 16 vCPUs (Intel Xeon).", "Of these, the runs added for the analysis of the shells (methods run: r²SCAN) used 11 vCPU-minutes.", "Of these, the runs added for the analysis of the Fermi level (methods run: r²SCAN) used 10 vCPU-minutes.", "A calculation may also rest on runs that weren't added for it."]}}